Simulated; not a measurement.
{"film": "amorphous CaMgSi₂O₆", "gas": "HF", "bond": "Si–O", "reaction": "Si–O + HF → Si–F + H–O", "method": "Plane-wave PAW DFT in VASP 6.6.1, at Γ, in fixed periodic cells with one molecule and no spin. The learned potential PET-MAD, with D3(BJ), proposed paths from each bond's roomiest sides, chose the bonds that DFT repeats, and chose the optimiser's steps. r²SCAN+rVV10 converged every minimum and saddle on its own forces at 400 eV, and relaxed down both sides of each saddle. Vibrations, and the energies that an outcome or a doubt quotes, are also at those settings. The other energies are single points at those structures, at 600 eV and with harder PAW datasets for most non-metals, in r²SCAN+rVV10, r²SCAN, rev-vdW-DF2 and PBE0-D3(BJ), of which the last three may prefer other structures. The top and the products were also tried as a triplet and with opposed spins, in r²SCAN+rVV10.", "cells": "The film is modelled by 6 periodic cells, with no surface, which were chosen from 8 for a low energy, a wide gap and few dangling bonds. First the learned potential PET-MAD-S 1.6 quenched them from the melt at a median of about 70 K/ps, with springs to keep hot anions from pairing. r²SCAN, in an earlier build of our DFT code, then aged each by keeping whichever of over 100 local disturbances lowered it, and r²SCAN+rVV10 relaxed it to zero stress. This record uses 3 of them, with their atoms relaxed again in VASP.", "atoms_in_a_cell": {"Ca": 11, "Mg": 11, "O": 66, "Si": 22}, "check_against_measurements": "These reactions missed our check against the literature, which is thin, and covers only H₂O and H₂ at Si–O, Ge–O, Si–Si and Si–N. With zero-point energies, r²SCAN+rVV10's lowest energies of reaction were 0.5 to 1.6 eV under four measured enthalpies, in silica, a sodium silicate and amorphous silicon, with one sign right. That mean error of 1.1 eV, or 530% of their size, misses both our first mark of 35% and the looser 0.3 eV that replaced it. Looking afterwards, we found each measured value between our lowest and typical ones, so these quickly made cells' most strained bonds are probably weaker than those that such measurements see. Only two of three measured orders were right, as H₂ came out harder to free from silicon than from its nitride. Two barriers met their mark of 25% on average, which says little: H₂'s release from silicon was 36% too high, and SiO₂'s typical barrier for H₂O matched a value that a model only extrapolates from the growth of cracks.", "known_errors": "In 14 such reactions of small molecules, all four functionals put the top too low against CCSD(T), by 0.16 to 0.23 eV on average (12 to 18%). So their agreement doesn't bound the error, and a rate may be 10³ to 10⁴ times too high at 25 °C, though tunnelling would raise the true one. Their energies of reaction were 0.03 to 0.05 eV off (4 to 8%). At 26 bonds in films, none of them a sulphide or selenide, our second DFT code agreed in r²SCAN+rVV10 to about 0.01 eV (1 to 2%). So did a 2×2×2 mesh, but for In₂O₃ and silicon's Si–Si, where it was 0.05 to 0.08 eV higher (3 to 13%). The search can miss the molecule's lowest pose near a bond, which leaves a barrier too low. The rest is by the learned potential. In a cell twice as wide, tops moved by 0.05 eV on average (3%) and products by 0.08 eV (13%), mostly down. The choice of random bonds leaves a typical value unsure by about 0.2 eV (11% of a top, and 27% of an energy of reaction), and a lowest value depends on these cells' few most strained bonds. The search is less sure in a film with a metal. In three of six such cases, twice the effort found a top or products 0.3 to 0.4 eV lower (about half the lowest values' mean size). It moved medians by up to 0.4 eV (45% of their mean size) for H₂O, and by up to 1.9 eV (160%) for HBr in Al₂O₃, so a large molecule's typical values in a dense film mean little.", "definitions": "The molecule H–Y splits across one of the film's bonds M–X, to give M–Y and X–H. Here M is Si, X is O, and Y is the molecule's F. In a silicate X may have no second Si, so that the reaction there cuts no bridge between two Si. Energies over the free gas include the strain of making room in a cell of fixed volume, which a surface would spare, and which can outweigh the bonds' own energies in a dense film or for a large molecule. The molecule reacts alone, inside the film. A second molecule, a surface, a charge or a radical can lower the barrier greatly. Other reactions, as where H goes to an atom that isn't bonded to M, weren't searched, and may be easier or end lower. These products too may lie lower once they have moved further apart. The top is the path's highest saddle, and the barrier counts from the lowest minimum found before it, which is usually the intact molecule near the bond or bound to M. Its way through the film to that minimum isn't included, and may be the slower step. The potential also proposed other forms of the molecule and of the products near the path's two ends, and the ways between those and the path weren't followed. The energy of reaction is that of the products' lowest form found. Where the film relaxed lower once the gas was taken away, energies count from that. Rates are for one bond, by harmonic transition-state theory, with no tunnelling or back reaction. Only the molecule, M, X and X's own H vibrate, none more softly than 60 cm⁻¹. A prefactor goes with the barrier as given, and so holds the zero-point term. The rate at 1 bar is the rate once there times the chance that a molecule is there, in equilibrium with an ideal gas, and free energies have each gas at 1 bar. The film needn't last at these temperatures.", "search": "The cells have 265 such bonds. The potential searched 24 at random, and 24 more whose tops or products were their cell's lowest in a quicker look at the rest. At the random ones it found a saddle at 11, products that didn't last at 6, the molecule splitting at another bond first at 4 and the molecule falling apart once it was put there at 3. Those counts aren't DFT's. At each bond with a barrier the potential then tried eight more poses of the intact molecule, and any in which the film had moved far or settled was passed over. DFT relaxed the lowest if it looked likely to add at least 0.08 eV and a tenth to the barrier, beyond any lasting change of the film at the path's start. ", "summary_eV": {"the lowest top over the free gas": {"r²SCAN+rVV10": -0.49, "r²SCAN": -0.29, "rev-vdW-DF2": -0.32, "PBE0-D3(BJ)": -0.33, "note": "Of the 6 bonds studied, the molecule splits at another bond first at 2. By the potential, the molecule splits at another bond first at 4 of 24 random bonds, so it may have easier ways to react. M and X stay bonded."}, "the barrier at the bond with the lowest top": {"r²SCAN+rVV10": 0.1, "r²SCAN": 0.1, "rev-vdW-DF2": 0.1, "PBE0-D3(BJ)": 0.09, "note": "Of the 6 bonds studied, the molecule splits at another bond first at 2. By the potential, the molecule splits at another bond first at 4 of 24 random bonds, so it may have easier ways to react. M and X stay bonded."}, "the lowest energy of reaction": {"r²SCAN+rVV10": -1.44, "r²SCAN": -1.26, "rev-vdW-DF2": -1.16, "PBE0-D3(BJ)": -1.27}, "a typical top over the free gas": {"r²SCAN+rVV10": 0.72, "r²SCAN": 0.89, "rev-vdW-DF2": 0.85, "PBE0-D3(BJ)": 0.86, "note": "It's over 2 bonds. The potential found a path of this reaction's own at only 14 of 24 random bonds. Of the 3 typical bonds studied, the molecule splits at another bond first at 1."}, "a typical barrier": {"r²SCAN+rVV10": 1.64, "r²SCAN": 1.65, "rev-vdW-DF2": 1.6, "PBE0-D3(BJ)": 1.65, "note": "It's over 2 bonds. The potential found a path of this reaction's own at only 14 of 24 random bonds. Of the 3 typical bonds studied, the molecule splits at another bond first at 1."}, "a typical energy of reaction": {"r²SCAN+rVV10": -0.15, "r²SCAN": 0.02, "rev-vdW-DF2": 0.08, "PBE0-D3(BJ)": -0.04, "note": "It's over 3 bonds. The potential found a path of this reaction's own at only 14 of 24 random bonds."}}, "methods_agree_on": {"the sign of the lowest energy of reaction": true, "the sign of a typical energy of reaction": false, "the order of the bonds' tops": true, "the order of their energies of reaction": true}, "bonds": [{"cell": 1, "atoms_M_and_X": [93, 38], "chosen_for": "a low top", "no_result": "r²SCAN+rVV10 gave no result here. The molecule split at another bond first."}, {"cell": 1, "atoms_M_and_X": [107, 54], "chosen_for": "being typical", "outcome": "The path has one saddle. The barrier counts from another minimum of the molecule's, which lies 0.31 eV under the path's start. The molecule rests on another atom than M, and the barrier includes its move from there, where it may split more easily. With the rest of the film held, the reacting atoms have no unstable vibration at the top, so their softest stands in for it, and any rate is rougher.", "over_the_free_gas_and_the_bare_film_eV": {"before the top": {"r²SCAN+rVV10": -0.86, "r²SCAN": -0.68, "rev-vdW-DF2": -0.7, "PBE0-D3(BJ)": -0.73}, "top": {"r²SCAN+rVV10": 0.45, "r²SCAN": 0.64, "rev-vdW-DF2": 0.56, "PBE0-D3(BJ)": 0.66}, "products": {"r²SCAN+rVV10": -0.35, "r²SCAN": -0.17, "rev-vdW-DF2": -0.13, "PBE0-D3(BJ)": -0.22}}, "barrier_eV": {"r²SCAN+rVV10": 1.31, "r²SCAN": 1.32, "rev-vdW-DF2": 1.26, "PBE0-D3(BJ)": 1.39}, "r²SCAN+rVV10": {"zero-point_energies_to_add_eV": {"before the top": 0.05, "top": 0.08, "products": 0.12}, "bare_film": {"M's_neighbours_Å": "O 1.61, O 1.62, O 1.62, O 1.67", "X's_neighbours_Å": "Si 1.67, Si 1.69, Ca 2.66", "angles_at_X_from_M_degrees": [88, 111], "distances_Å": {"M–X": 1.67}, "Bader_charges": {"M": 3.21, "X": -1.66}, "gap_at_Γ_eV": {"r²SCAN+rVV10": 4.73, "PBE0-D3(BJ)": 6.69}}, "before the top": {"distances_Å": {"M–X": 1.67, "M–Y": 3.39, "Y–H": 1.04, "X–H": 3.01}, "Bader_charges": {"M": 3.21, "X": -1.66, "Y": -0.81, "H": 0.72}, "Y's_neighbours_Å": "H 1.04, Ca 2.34, Ca 2.86", "other_bonds_changed": {"made": {"Ca–F(Y)": 1}}, "gap_at_Γ_eV": {"r²SCAN+rVV10": 4.71, "PBE0-D3(BJ)": 6.68}}, "top": {"distances_Å": {"M–X": 1.88, "M–Y": 2.05, "Y–H": 1.66, "X–H": 0.99}, "Bader_charges": {"M": 3.2, "X": -1.53, "Y": -0.86, "H": 0.67}, "other_bonds_changed": {"made": {"Ca–F(Y)": 1, "Ca–O": 1}}, "gap_at_Γ_eV": {"r²SCAN+rVV10": 4.75, "PBE0-D3(BJ)": 6.72}}, "products": {"distances_Å": {"M–X": 3.07, "M–Y": 1.7, "Y–H": 1.66, "X–H": 0.97}, "Bader_charges": {"M": 3.2, "X": -1.51, "Y": -0.88, "H": 0.68}, "Y's_neighbours_Å": "Si 1.70, Ca 2.32", "other_bonds_changed": {"made": {"Ca–F(Y)": 1, "Ca–O(X)": 1}, "parted": {"Ca–O": 2}}, "gap_at_Γ_eV": {"r²SCAN+rVV10": 4.77, "PBE0-D3(BJ)": 6.73}}, "atoms_about_M_at_the_top_Å": "Si(M) 0.00 0.00 0.00; O 1.49 0.00 0.60; O -0.89 1.22 0.60; O -0.85 -1.29 0.58; O(X) 0.13 0.91 -1.64; F(Y) 0.34 -1.34 -1.51; H(H) 0.16 0.13 -2.25; Ca 1.04 -2.47 1.08; Si 1.65 1.82 -1.71; O 1.55 2.73 -0.41; Ca -2.05 2.33 -0.95; Ca -1.13 -3.04 -1.16; O 2.85 0.77 -1.92; O 1.05 -3.80 -0.75; O 1.44 2.67 -3.07; O -1.29 0.14 -4.67", "rates": {"25 °C": {"log10_prefactor_per_s": 12.2, "log10_rate_once_there_per_s": -10.0, "log10_rate_at_1_bar_per_s": -10.0, "its_range_over_the_methods": [-11.3, -9.1], "free_energy_of_reaction_eV": 0.19}, "400 °C": {"log10_prefactor_per_s": 12.7, "log10_rate_once_there_per_s": 2.8, "log10_rate_at_1_bar_per_s": 1.4, "its_range_over_the_methods": [-0.1, 1.4], "free_energy_of_reaction_eV": 0.77}, "900 °C": {"log10_prefactor_per_s": 12.9, "log10_rate_once_there_per_s": 7.2, "log10_rate_at_1_bar_per_s": 3.2, "its_range_over_the_methods": [2.3, 3.2], "free_energy_of_reaction_eV": 1.51}}}}, {"cell": 2, "atoms_M_and_X": [90, 37], "chosen_for": "being typical", "outcome": "By DFT, the molecule splits at another bond first, so only these products are given, as DFT relaxed them from the potential's.", "over_the_free_gas_and_the_bare_film_eV": {"products": {"r²SCAN+rVV10": -0.31, "r²SCAN": -0.13, "rev-vdW-DF2": -0.06, "PBE0-D3(BJ)": -0.14}}, "r²SCAN+rVV10": {"zero-point_energies_to_add_eV": {"products": 0.12}, "bare_film": {"M's_neighbours_Å": "O 1.60, O 1.61, O 1.68, O 1.68", "X's_neighbours_Å": "Si 1.60, Mg 2.03, Ca 2.45", "angles_at_X_from_M_degrees": [118, 144], "distances_Å": {"M–X": 1.6}, "Bader_charges": {"M": 3.22, "X": -1.62}, "gap_at_Γ_eV": {"r²SCAN+rVV10": 4.63, "PBE0-D3(BJ)": 6.59}}, "products": {"distances_Å": {"M–X": 3.18, "M–Y": 1.64, "Y–H": 1.64, "X–H": 0.96}, "Bader_charges": {"M": 3.24, "X": -1.43, "Y": -0.89, "H": 0.61}, "Y's_neighbours_Å": "Si 1.64, Mg 2.18", "other_bonds_changed": {"made": {"Ca–O(X)": 1, "Ca–O": 1, "Mg–O": 2, "Mg–F(Y)": 1, "Mg–O(X)": 1}, "parted": {"Ca–O": 1, "Mg–O(X)": 1, "Mg–O": 1}}, "gap_at_Γ_eV": {"r²SCAN+rVV10": 4.42, "PBE0-D3(BJ)": 6.4}}, "atoms_about_M_in_the_products_Å": "Si(M) 0.00 0.00 0.00; O 1.14 1.09 0.21; O 0.09 -0.79 -1.41; F(Y) 0.12 -1.24 1.06; O -1.48 0.63 0.30; H(H) -0.33 -0.36 2.38; Si 1.60 -1.52 -1.68; Si -1.54 2.31 0.30; O 2.09 -2.14 -0.26; O -2.26 -1.98 0.08; O(X) -0.16 0.15 3.17; Mg 0.90 -3.26 0.92; Mg -0.87 2.03 3.38; O -0.85 -3.95 1.49; O 0.87 -3.03 2.98; Ca 1.70 -1.23 3.85; O -2.90 1.31 3.26; Ca -1.92 -0.59 4.64; O -0.67 1.55 5.27; O -0.02 -0.89 5.83; Si 0.43 0.67 6.05", "rates": {"25 °C": {"free_energy_of_reaction_eV": 0.23}, "400 °C": {"free_energy_of_reaction_eV": 0.81}, "900 °C": {"free_energy_of_reaction_eV": 1.55}}}}, {"cell": 2, "atoms_M_and_X": [92, 51], "chosen_for": "a low top", "outcome": "The path has 2 saddles. The molecule rests on another atom than M, and the barrier includes its move from there, where it may split more easily. M and X stay bonded in the products.", "over_the_free_gas_and_the_bare_film_eV": {"before the top": {"r²SCAN+rVV10": -0.58, "r²SCAN": -0.39, "rev-vdW-DF2": -0.41, "PBE0-D3(BJ)": -0.42}, "top": {"r²SCAN+rVV10": -0.49, "r²SCAN": -0.29, "rev-vdW-DF2": -0.32, "PBE0-D3(BJ)": -0.33}, "products": {"r²SCAN+rVV10": -0.8, "r²SCAN": -0.61, "rev-vdW-DF2": -0.64, "PBE0-D3(BJ)": -0.65}}, "barrier_eV": {"r²SCAN+rVV10": 0.1, "r²SCAN": 0.1, "rev-vdW-DF2": 0.1, "PBE0-D3(BJ)": 0.09}, "r²SCAN+rVV10": {"zero-point_energies_to_add_eV": {"before the top": 0.08, "top": 0.05, "products": 0.12}, "top's_imaginary_wavenumber_with_the_rest_of_the_film_held_per_cm": 472, "each_step's_start,_saddle_and_end_over_the_path's_start,_at_the_search's_settings,_eV": [[0.0, 0.11, -0.15], [-0.15, -0.06, -0.22]], "bare_film": {"M's_neighbours_Å": "O 1.62, O 1.62, O 1.64, O 1.67", "X's_neighbours_Å": "Si 1.62, Mg 1.98, Mg 2.01", "angles_at_X_from_M_degrees": [110, 120], "distances_Å": {"M–X": 1.62}, "Bader_charges": {"M": 3.23, "X": -1.64}, "gap_at_Γ_eV": {"r²SCAN+rVV10": 4.63, "PBE0-D3(BJ)": 6.59}}, "before the top": {"distances_Å": {"M–X": 1.62, "M–Y": 2.86, "Y–H": 0.99, "X–H": 2.43}, "Bader_charges": {"M": 3.23, "X": -1.62, "Y": -0.82, "H": 0.76}, "Y's_neighbours_Å": "H 0.99, Ca 2.31", "other_bonds_changed": {"made": {"Ca–F(Y)": 1}}, "gap_at_Γ_eV": {"r²SCAN+rVV10": 4.65, "PBE0-D3(BJ)": 6.61}}, "top": {"distances_Å": {"M–X": 1.61, "M–Y": 2.83, "Y–H": 0.96, "X–H": 1.95}, "Bader_charges": {"M": 3.23, "X": -1.62, "Y": -0.82, "H": 0.78}, "other_bonds_changed": {"made": {"Ca–F(Y)": 1, "Mg–O": 1}, "parted": {"Ca–O": 1}}, "gap_at_Γ_eV": {"r²SCAN+rVV10": 4.61, "PBE0-D3(BJ)": 6.57}}, "products": {"distances_Å": {"M–X": 1.72, "M–Y": 1.83, "Y–H": 2.06, "X–H": 0.98}, "Bader_charges": {"M": 3.25, "X": -1.51, "Y": -0.86, "H": 0.68}, "Y's_neighbours_Å": "Si 1.83, Ca 2.16", "other_bonds_changed": {"made": {"Ca–F(Y)": 1, "Mg–O": 1}, "parted": {"Ca–O": 1, "Mg–O(X)": 1}}, "gap_at_Γ_eV": {"r²SCAN+rVV10": 4.58, "PBE0-D3(BJ)": 6.54}}, "atoms_about_M_at_the_top_Å": "Si(M) 0.00 0.00 0.00; O(X) 0.81 0.63 1.24; O 0.50 0.40 -1.49; O -1.61 0.28 0.20; O 0.14 -1.64 0.19; F(Y) -0.03 2.80 0.36; Si 1.68 -2.28 0.06; H(H) 0.55 2.56 1.08; O 2.69 -1.03 -0.14; Mg 0.34 0.25 3.11; Mg 2.97 0.53 1.03; Ca 0.53 2.68 -1.85; O -2.47 2.55 1.54; O 2.67 1.02 2.91; O 1.34 3.36 2.63; O -0.66 4.76 -1.31; O 0.74 5.26 0.96; Si -0.56 5.63 0.08", "rates": {"25 °C": {"log10_prefactor_per_s": 13.2, "log10_rate_once_there_per_s": 11.5, "log10_rate_at_1_bar_per_s": 11.5, "its_range_over_the_methods": [9.8, 11.5], "free_energy_of_reaction_eV": -0.26}, "400 °C": {"log10_prefactor_per_s": 13.2, "log10_rate_once_there_per_s": 12.5, "log10_rate_at_1_bar_per_s": 8.9, "its_range_over_the_methods": [7.5, 8.9], "free_energy_of_reaction_eV": 0.32}, "900 °C": {"log10_prefactor_per_s": 13.3, "log10_rate_once_there_per_s": 12.9, "log10_rate_at_1_bar_per_s": 7.6, "its_range_over_the_methods": [6.8, 7.6], "free_energy_of_reaction_eV": 1.08}}}}, {"cell": 2, "atoms_M_and_X": [106, 88], "chosen_for": "low products", "outcome": "By the potential, the molecule splits at another bond first, so only these products are given, as DFT relaxed them from the potential's.", "over_the_free_gas_and_the_bare_film_eV": {"products": {"r²SCAN+rVV10": -1.44, "r²SCAN": -1.26, "rev-vdW-DF2": -1.16, "PBE0-D3(BJ)": -1.27}}, "r²SCAN+rVV10": {"zero-point_energies_to_add_eV": {"products": 0.06}, "bare_film": {"M's_neighbours_Å": "O 1.59, O 1.70, O 1.72, O 1.79, O 1.91", "X's_neighbours_Å": "Si 1.61, Si 1.91, Mg 2.02", "angles_at_X_from_M_degrees": [93, 138], "distances_Å": {"M–X": 1.91}, "Bader_charges": {"M": 3.25, "X": -1.64}, "gap_at_Γ_eV": {"r²SCAN+rVV10": 4.63, "PBE0-D3(BJ)": 6.59}}, "products": {"distances_Å": {"M–X": 2.94, "M–Y": 1.79, "Y–H": 3.8, "X–H": 1.12}, "Bader_charges": {"M": 3.26, "X": -1.54, "Y": -0.88, "H": 0.65}, "Y's_neighbours_Å": "Si 1.79, Mg 1.96", "other_bonds_changed": {"made": {"Ca–O": 1, "Mg–F(Y)": 1}}, "gap_at_Γ_eV": {"r²SCAN+rVV10": 4.34, "PBE0-D3(BJ)": 6.35}}, "atoms_about_M_in_the_products_Å": "Si(M) 0.00 0.00 0.00; O 1.14 1.04 -0.47; O 0.10 -0.09 1.67; O 0.82 -1.44 -0.43; F(Y) -1.39 -1.08 -0.31; O -1.30 1.25 -0.06; O(X) -0.19 0.59 -2.88; Si -2.83 1.04 -0.57; Mg 1.43 1.53 -2.33; O -2.30 -1.20 2.34; O -2.78 0.39 -2.11; H(H) 0.33 -0.13 -3.57; Mg -3.06 -1.88 0.32; O -3.75 0.04 0.27; O 2.77 -0.13 -2.53; Si -1.73 0.85 -3.31; O 1.02 -0.88 -4.34; O -3.60 -2.35 -1.62; Si 2.51 -1.30 -3.72; O -1.90 -0.28 -4.48; O -2.11 2.31 -3.75; Ca -0.64 -2.28 -5.00; Mg 1.81 -0.29 -6.12", "rates": {"25 °C": {"free_energy_of_reaction_eV": -0.95}, "400 °C": {"free_energy_of_reaction_eV": -0.34}, "900 °C": {"free_energy_of_reaction_eV": 0.46}}}}, {"cell": 3, "atoms_M_and_X": [99, 42], "chosen_for": "a low top", "outcome": "The path has one saddle. The barrier counts from another minimum of the molecule's, which lies 0.43 eV under the path's start. The molecule rests on another atom than M, and the barrier includes its move from there, where it may split more easily. With the rest of the film held, the reacting atoms have no unstable vibration at the top, so their softest stands in for it, and any rate is rougher. M and X stay bonded in the products.", "over_the_free_gas_and_the_bare_film_eV": {"before the top": {"r²SCAN+rVV10": -0.99, "r²SCAN": -0.82, "rev-vdW-DF2": -0.79, "PBE0-D3(BJ)": -0.85}, "top": {"r²SCAN+rVV10": -0.4, "r²SCAN": -0.23, "rev-vdW-DF2": -0.19, "PBE0-D3(BJ)": -0.23}, "products": {"r²SCAN+rVV10": -0.55, "r²SCAN": -0.37, "rev-vdW-DF2": -0.4, "PBE0-D3(BJ)": -0.39}}, "barrier_eV": {"r²SCAN+rVV10": 0.59, "r²SCAN": 0.59, "rev-vdW-DF2": 0.6, "PBE0-D3(BJ)": 0.62}, "r²SCAN+rVV10": {"zero-point_energies_to_add_eV": {"before the top": 0.04, "top": 0.09, "products": 0.1}, "bare_film": {"M's_neighbours_Å": "O 1.60, O 1.62, O 1.66, O 1.68", "X's_neighbours_Å": "Si 1.60, Ca 2.30, Ca 2.36", "angles_at_X_from_M_degrees": [94, 134], "distances_Å": {"M–X": 1.6}, "Bader_charges": {"M": 3.22, "X": -1.59}, "gap_at_Γ_eV": {"r²SCAN+rVV10": 4.42, "PBE0-D3(BJ)": 6.39}}, "before the top": {"distances_Å": {"M–X": 1.6, "M–Y": 3.28, "Y–H": 1.13, "X–H": 3.95}, "Bader_charges": {"M": 3.22, "X": -1.58, "Y": -0.8, "H": 0.69}, "Y's_neighbours_Å": "H 1.13, Ca 2.23", "other_bonds_changed": {"made": {"Ca–F(Y)": 1}}, "gap_at_Γ_eV": {"r²SCAN+rVV10": 4.6, "PBE0-D3(BJ)": 6.57}}, "top": {"distances_Å": {"M–X": 1.67, "M–Y": 2.42, "Y–H": 1.79, "X–H": 1.01}, "Bader_charges": {"M": 3.22, "X": -1.51, "Y": -0.85, "H": 0.67}, "other_bonds_changed": {"made": {"Ca–F(Y)": 2}, "parted": {"Ca–O": 1}}, "gap_at_Γ_eV": {"r²SCAN+rVV10": 4.47, "PBE0-D3(BJ)": 6.45}}, "products": {"distances_Å": {"M–X": 1.7, "M–Y": 1.84, "Y–H": 2.07, "X–H": 1.02}, "Bader_charges": {"M": 3.24, "X": -1.5, "Y": -0.88, "H": 0.65}, "Y's_neighbours_Å": "Si 1.84, Ca 2.34", "other_bonds_changed": {"made": {"Ca–F(Y)": 1}, "parted": {"Ca–O": 1}}, "gap_at_Γ_eV": {"r²SCAN+rVV10": 4.47, "PBE0-D3(BJ)": 6.44}}, "atoms_about_M_at_the_top_Å": "Si(M) 0.00 0.00 0.00; O 0.23 -1.33 -0.86; O -0.88 -0.02 1.39; O(X) 1.40 0.90 0.18; O -0.88 1.04 -0.98; H(H) 1.95 0.48 0.91; F(Y) 1.58 -1.20 1.38; Si -2.28 -0.91 1.50; Ca 2.61 -1.05 -1.15; Ca 2.21 2.83 1.47; O 3.17 0.88 2.12; Ca 2.33 -1.00 3.47; O 0.48 -3.51 2.54; O 3.96 -2.35 0.03; Si 1.95 -4.02 2.25; O 3.14 -3.11 2.80", "rates": {"25 °C": {"log10_prefactor_per_s": 11.9, "log10_rate_once_there_per_s": 1.9, "log10_rate_at_1_bar_per_s": 1.9, "its_range_over_the_methods": [1.3, 1.9], "free_energy_of_reaction_eV": -0.02}, "400 °C": {"log10_prefactor_per_s": 12.5, "log10_rate_once_there_per_s": 8.1, "log10_rate_at_1_bar_per_s": 7.5, "its_range_over_the_methods": [6.1, 7.5], "free_energy_of_reaction_eV": 0.57}, "900 °C": {"log10_prefactor_per_s": 12.7, "log10_rate_once_there_per_s": 10.1, "log10_rate_at_1_bar_per_s": 6.6, "its_range_over_the_methods": [5.7, 6.6], "free_energy_of_reaction_eV": 1.33}}}}, {"cell": 3, "atoms_M_and_X": [100, 25], "chosen_for": "being typical", "outcome": "The path has one saddle. The barrier counts from another minimum of the molecule's, which lies 0.19 eV under the path's start. That minimum was found close by in another search, which may not be among these runs. The molecule rests on another atom than M, and the barrier includes its move from there, where it may split more easily. With the rest of the film held, the reacting atoms have no unstable vibration at the top, so their softest stands in for it, and any rate is rougher.", "over_the_free_gas_and_the_bare_film_eV": {"before the top": {"r²SCAN+rVV10": -0.99, "r²SCAN": -0.82, "rev-vdW-DF2": -0.79, "PBE0-D3(BJ)": -0.85}, "top": {"r²SCAN+rVV10": 0.99, "r²SCAN": 1.15, "rev-vdW-DF2": 1.15, "PBE0-D3(BJ)": 1.06}, "products": {"r²SCAN+rVV10": 0.22, "r²SCAN": 0.36, "rev-vdW-DF2": 0.42, "PBE0-D3(BJ)": 0.24}}, "barrier_eV": {"r²SCAN+rVV10": 1.98, "r²SCAN": 1.97, "rev-vdW-DF2": 1.94, "PBE0-D3(BJ)": 1.92}, "r²SCAN+rVV10": {"zero-point_energies_to_add_eV": {"before the top": 0.04, "top": 0.09, "products": 0.12}, "bare_film": {"M's_neighbours_Å": "O 1.58, O 1.65, O 1.65, O 1.65", "X's_neighbours_Å": "Si 1.65, Si 1.66", "angles_at_X_from_M_degrees": [121], "distances_Å": {"M–X": 1.65}, "Bader_charges": {"M": 3.23, "X": -1.66}, "gap_at_Γ_eV": {"r²SCAN+rVV10": 4.42, "PBE0-D3(BJ)": 6.39}}, "before the top": {"distances_Å": {"M–X": 1.64, "M–Y": 3.43, "Y–H": 1.13, "X–H": 3.0}, "Bader_charges": {"M": 3.23, "X": -1.65, "Y": -0.8, "H": 0.69}, "Y's_neighbours_Å": "H 1.13, Ca 2.23", "other_bonds_changed": {"made": {"Ca–F(Y)": 1}}, "gap_at_Γ_eV": {"r²SCAN+rVV10": 4.6, "PBE0-D3(BJ)": 6.57}}, "top": {"distances_Å": {"M–X": 1.83, "M–Y": 2.02, "Y–H": 1.68, "X–H": 0.98}, "Bader_charges": {"M": 3.23, "X": -1.54, "Y": -0.85, "H": 0.68}, "other_bonds_changed": {"made": {"Ca–F(Y)": 1}, "parted": {"Ca–O": 1}}, "gap_at_Γ_eV": {"r²SCAN+rVV10": 4.42, "PBE0-D3(BJ)": 6.4}}, "products": {"distances_Å": {"M–X": 3.42, "M–Y": 1.67, "Y–H": 1.56, "X–H": 0.97}, "Bader_charges": {"M": 3.23, "X": -1.5, "Y": -0.87, "H": 0.66}, "Y's_neighbours_Å": "Si 1.67, Ca 2.42", "other_bonds_changed": {"made": {"Ca–O": 2, "Ca–F(Y)": 1, "Ca–O(X)": 1, "Mg–O": 2}, "parted": {"Ca–O": 7}}, "gap_at_Γ_eV": {"r²SCAN+rVV10": 4.4, "PBE0-D3(BJ)": 6.37}}, "atoms_about_M_at_the_top_Å": "Si(M) 0.00 0.00 0.00; O -0.02 -1.26 -1.00; O -0.32 -0.62 1.49; O -1.23 1.00 -0.45; O(X) 1.79 0.25 -0.26; F(Y) 0.62 1.65 0.99; H(H) 2.01 0.87 0.46; Si -2.65 0.34 -0.93; Si -0.40 0.02 3.02; Si 2.44 0.71 -1.79; O 1.27 1.67 -2.47; O -0.71 1.59 3.18; O 2.68 -0.70 -2.48; Ca 0.93 3.84 0.99; O 3.78 1.52 -1.56", "rates": {"25 °C": {"log10_prefactor_per_s": 11.8, "log10_rate_once_there_per_s": -21.6, "log10_rate_at_1_bar_per_s": -21.6, "its_range_over_the_methods": [-21.6, -20.6], "free_energy_of_reaction_eV": 0.75}, "400 °C": {"log10_prefactor_per_s": 12.5, "log10_rate_once_there_per_s": -2.3, "log10_rate_at_1_bar_per_s": -2.9, "its_range_over_the_methods": [-4.0, -2.9], "free_energy_of_reaction_eV": 1.33}, "900 °C": {"log10_prefactor_per_s": 12.7, "log10_rate_once_there_per_s": 4.2, "log10_rate_at_1_bar_per_s": 0.7, "its_range_over_the_methods": [0.0, 0.7], "free_energy_of_reaction_eV": 2.07}}}}], "run_times": ["r²SCAN+rVV10 relaxation of the film alone, in VASP, 3 runs (110 atoms): 243 to 399 s each on 16 vCPUs (Intel Xeon).", "a search for the reaction's paths with the learned potential PET-MAD and D3(BJ), 3 runs (112 atoms): 6,138 to 8,360 s each on 8 vCPUs (AMD EPYC).", "r²SCAN+rVV10 search for the saddle and its two sides, in VASP, with the learned potential PET-MAD choosing the steps, 6 runs (112 atoms): 1,077 to 5,367 s each on 16 vCPUs (AMD EPYC, Intel Xeon).", "r²SCAN+rVV10 relaxation of the products, in VASP, with the learned potential PET-MAD choosing the steps, 7 runs (112 atoms): 184 to 753 s each on 16 vCPUs (AMD EPYC, Intel Xeon).", "r²SCAN+rVV10 relaxation of the film once the gas is taken out, in VASP, with the learned potential PET-MAD choosing the steps, 6 runs (110 atoms): 249 to 560 s each on 16 vCPUs (AMD EPYC, Intel Xeon).", "a search for the molecule's other poses with the learned potential PET-MAD and D3(BJ), 4 runs (112 atoms): 91 to 120 s each on 4 vCPUs (AMD EPYC).", "single points in r²SCAN+rVV10, then rev-vdW-DF2, then r²SCAN, then PBE0-D3(BJ), in VASP, 17 runs (2 to 112 atoms): 238 to 2,702 s each on 16 vCPUs (AMD EPYC, Intel Xeon).", "r²SCAN+rVV10 vibrations of the reacting atoms, by finite differences, in VASP, 20 runs (110 to 112 atoms): 692 to 3,380 s each on 16 vCPUs (AMD EPYC, Intel Xeon).", "r²SCAN+rVV10 single points with no spin, opposed spins and as a triplet, in VASP, 10 runs (112 atoms): 696 to 1,559 s each on 16 vCPUs (AMD EPYC, Intel Xeon).", "r²SCAN+rVV10 relaxation of the intact molecule, in VASP, with the learned potential PET-MAD choosing the steps (112 atoms): 184 s on 16 vCPUs (AMD EPYC).", "r²SCAN+rVV10 relaxation and vibrations of the free gas, in VASP (2 atoms): 341 s on 16 vCPUs (Intel Xeon)."]}